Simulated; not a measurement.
{"formula": "CdAl2Te4", "space_group": "I-4", "property": "point defect", "of": {"defect": "interstitial H"}, "method": {"name": "DD-RSH-CAM supercell at one k-point, with the atoms held where r²SCAN+rVV10 left them after a search in PBEsol, and corrected for its size", "program": "VASP 6.6.1, with our DFT code for the band gap and the permittivities, and pydefect 0.10.1 for the correction", "known_error": "Hydrogen's levels were 0.13 eV from measured ones on average in eight semiconductors."}, "notes": ["Charges from +1 to −1 were calculated, in a supercell of 56 atoms whose images lie 12.4 Å apart. There, at one mean-value k-point, away from Γ, VASP relaxed ten defect structures with PBEsol, and then, with r²SCAN+rVV10, the best at each charge that the defect held. A relaxation stops, often at its first step in the second functional, once it is predicted to gain under 4 meV more in the first or 8 meV in the second, and that gain is counted. One that runs out of steps may have up to 50 meV left. The size correction (after Kumagai and Oba) uses a static permittivity of 9.5 to 9.6 by axis.", "VASP then ran DD-RSH-CAM on four of the defect's structures and on the perfect cell, with the atoms held. Those are the states that were stable in r²SCAN or might become so, and the hybrid hasn't tested any other charge. The valence-band top is the perfect cell's highest level, moved by r²SCAN's step from its k-point to the true top, and the gap of 2.9 eV is DD-RSH-CAM's by our DFT code. These values leave out spin–orbit coupling, which narrows the ground state's gap by 0.26 eV. DD-RSH-CAM's share of exact exchange falls from 100% at short range to 14% at long range, which is the inverse of the crystal's electronic permittivity, and is half way between at 0.4 Å.", "Only its likeliest places were calculated, so a lower one may have been missed. Only the nearest neighbours are listed, so longer bonds may be left out.", "The remaining notes are on the crystal's structure and ground state.", "The gap in r²SCAN+rVV10 is typically 20 to 30% too narrow, by our tests.", "With spin–orbit coupling a gap in r²SCAN+rVV10 is usually too narrow, so it needn't be nearer the real one than the gap without."], "structure": {"cell": {"a": 6.193, "c": 11.782}, "sites": [["Cd", "2a", 0, 0, 0], ["Al", "2b", 0, 0, 0.5], ["Al", "2c", 0, 0.5, 0.25], ["Te", "8g", 0.2261, 0.2455, 0.6378]], "relaxed_in": "r²SCAN+rVV10", "starting_structure": "a calculated one from the Materials Project"}, "values": {"host_band_gap_eV": 2.89, "stable_charges": [1, -1], "transition_levels": [{"charges": "+1/-1", "above_valence_band_eV": 1.44, "below_conduction_band_eV": 1.45}]}, "ground_state": {"method": "r²SCAN+rVV10", "program": "our DFT code", "energy_above_hull_meV_per_atom": 0, "magnetic_order": "none"}, "notes_on_the_results": {"notes": ["As the Fermi level rises through the gap, the defect's charge goes from +1 to −1. (+1/−1) lies 1.44 eV above the valence-band top and 1.45 eV below the conduction-band bottom. It takes more than one electron at once (negative U), and there the charge 0 lies 0.76 eV higher.", "Counting from the valence-band top, the study from r²SCAN+rVV10's energies, in HSE06's gap of 2.6 eV, has (+1/−1) at 1.20 eV. That puts (+1/−1) 1.37 eV below HSE06's conduction-band bottom.", "At a charge of +1, it has 1 Te at 1.69 Å. At a charge of −1, it has 2 Al at 1.77 Å."]}, "run_times": {"this_property": ["Our DFT code, r²SCAN DFPT permittivity and Born charges with their ground state (7 atoms, 75 k-points, 7×7×7 k-mesh for the density and further k-points of its own for the field's response): 80 s on 4 vCPUs (AMD EPYC 9R45).", "Our DFT code, RPA@r²SCAN dielectric matrix at one q-point with its ground state (7 atoms, 4 k-points, 942 empty bands, 150 eV screening cutoff): 25 s on 16 vCPUs (AMD EPYC).", "Our DFT code, DD-RSH-CAM single point (7 atoms, 4×4×4 k-mesh): 57 s on 16 vCPUs (AMD EPYC).", "Our DFT code, DD-RSH-CAM's screened stand-in single point with band energies (7 atoms, 4×4×4 k-mesh, bands at 2 k-points): 57 s on 16 vCPUs (Intel Xeon).", "Our DFT code, r²SCAN single point, 2 runs (7 atoms): 9 s (4×4×4 k-mesh) and 17 s (200 k-points) on 4 vCPUs (AMD EPYC).", "Our DFT code, r²SCAN single point with band energies, 2 runs (7 atoms, 4×4×4 k-mesh): 11 s (bands at 26 k-points) and 18 s (bands at 62 k-points) on 4 vCPUs (AMD EPYC).", "Our DFT code, HSE06 single point with band energies (7 atoms, 4×4×4 k-mesh, bands at 2 k-points): 56 s on 16 vCPUs (AMD EPYC).", "Our DFT code, r²SCAN single point with band energies (7 atoms, 75 k-points, bands at 4 k-points): 9 s on 4 vCPUs (Intel Xeon 6975P-C).", "Our DFT code, r²SCAN DFPT Γ-point phonons, permittivity and Born charges with their ground state (7 atoms, 75 k-points, 7×7×7 k-mesh for the density and further k-points of its own for the field's response): 2.2 min on 4 vCPUs (AMD EPYC 9R45).", "pydefect, finite-size charge corrections, 21 runs: 2 to 4 s each on 4 vCPUs, summing to 54 s.", "Its runs, timed or not, include those on the perfect crystal, and the semilocal search for the defect's structures."]}}